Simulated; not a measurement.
{"formula": "RbPaVO5", "space_group": "C2/c", "property": "band gap", "method": {"name": "HSE06, without phonons or spin–orbit coupling, but for the values that name the coupling", "program": "dft", "known_error": "In our tests on seven magnetic oxides of Ti or V, HSE06's gap was 0.9 to 2.2 eV wider than the measured one."}, "notes": ["The least direct gap is taken within one spin.", "HSE06's band edges were sought on its k-mesh, at points where the ground state's bands lie at or near their edges, and where its own levels pointed to a narrower gap. So a place that symmetry doesn't fix is usually taken from those bands, and is only rough.", "HSE06 can hold up moments and open a false gap in a compound that is really a metal, as many with one d electron or a mixed valence are.", "That is with the moments along c, and is only an estimate, since a magnet's band edges may be other states in the two methods.", "Coordinates of k are in the reciprocal axes of the conventional cell.", "The remaining notes are on the crystal's structure and ground state.", "Few compounds of Pa have been made, so a missing competing phase is likelier than usual.", "r²SCAN can choose the wrong magnetic order, or give one to a crystal that really has none."], "values": {"band_gap_eV": 2.23, "gap_type": "indirect", "valence_top_at": "near k = (0.5, 0, 0.21)", "conduction_bottom_at": "zone-boundary point k = (0, 1, 0)", "least_direct_gap_eV": 2.35, "least_direct_gap_at": "near k = (0.28, 1, −0.15)", "band_gap_with_spin_orbit_eV": 2.24, "sizes_of_the_largest_moments_within_atomic_spheres_μB": {"V": 0.72}}, "structure": {"cell": {"a": 7.528, "b": 10.04, "c": 8.051, "beta": 115.61}, "sites": [["Rb", "4e", 0, 0.3344, 0.25], ["Pa", "4a", 0, 0, 0], ["V", "4e", 0, 0.689, 0.25], ["O", "4e", 0, 0.0647, 0.25], ["O", "8f", 0.0789, 0.2025, 0.617], ["O", "8f", 0.1918, 0.422, 0.8888]], "relaxed_in": "r²SCAN", "starting_structure": "a calculated one from the Alexandria database"}, "ground_state": {"method": "r²SCAN", "program": "dft", "energy_above_hull_meV_per_atom": 76, "band_gap_eV": 0.23, "band_gap_with_spin_orbit_eV": 0.24, "magnetic_order": "ferromagnetic"}, "notes_on_the_results": {"notes": ["Both edges belong to the majority spin.", "The gap with spin–orbit coupling is HSE06's, plus the 0.01 eV that the coupling adds to the gap in r²SCAN on this structure.", "The coupling changes the ground state's gap by at most a third, and on average narrows its direct gaps by under a third of the least one, so the bands are taken not to be inverted by it."]}, "run_times": {"this_property": ["HSE06 single point with band energies, 2 runs (16 atoms, 30 k-points, spin-polarised): 3.0 min (bands at 6 k-points) and 6.1 min (bands at 9 k-points) on 16 vCPUs."]}}